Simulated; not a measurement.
{"formula": "NbFeSb", "space_group": "F-43m", "property": "point defect", "of": {"defect": "Sb vacancy"}, "method": {"name": "r²SCAN supercell at one k-point, searched from several starting structures in PBEsol, corrected for its size, and set against HSE06's band edges", "program": "VASP 6.6.1, with our DFT code for the band edges and the permittivity, and pydefect 0.10.1 for the correction"}, "caution": "Some of these results are doubtful; see the notes after them.", "structure": {"cell": {"a": 5.925}, "sites": [["Nb", "4a", 0, 0, 0], ["Fe", "4c", 0.25, 0.25, 0.25], ["Sb", "4b", 0.5, 0.5, 0.5]], "relaxed_in": "r²SCAN", "starting_structure": "a calculated one from the Materials Project"}, "values": {"host_band_gap_eV": 1.26, "stable_charges": null, "transition_levels": [{"charges": "0/-1", "above_valence_band_eV": 0.71, "below_conduction_band_eV": 0.56}, {"charges": "-1/-2", "above_valence_band_eV": 0.82, "below_conduction_band_eV": 0.45}, {"charges": "-2/-3", "above_valence_band_eV": 0.92, "below_conduction_band_eV": 0.34}], "formation_energy_with_fermi_level_at_valence_band_top_eV": {"0": 5.62, "-1": 6.32, "-2": 7.14, "-3": 8.06}, "formation_energy_with_fermi_level_in_mid_gap_eV": 5.62, "growth_for_these_energies": {"favours_the_defect": "most", "chemical_potentials_from_elements_at_0_K_eV": {"Sb": -0.42}, "in_equilibrium_with": ["elemental Fe", "solid Nb₃Sb from the Materials Project"]}, "opposite_growth": {"chemical_potentials_from_elements_at_0_K_eV": {"Sb": -0.19}, "in_equilibrium_with": ["elemental Fe", "solid NbSb₂ from the Materials Project"], "adds_to_formation_energy_eV": 0.24}, "unpaired_electrons": {"0": 1, "-1": null, "-2": null, "-3": null}, "capture_of_a_carrier": {"charge_before": -1, "captures": "hole", "zero_phonon_line_eV": 0.71, "relaxation_energy_eV": 0.15, "mean_phonon_energy_meV": 16, "huang_rhys_factor": 9.3, "classical_barrier_to_nonradiative_capture_eV": 0.51, "emission_peak_if_radiative_eV": 0.55, "emission_width_at_300_K_eV": 0.21}}, "ground_state": {"method": "r²SCAN", "program": "our DFT code", "energy_above_hull_meV_per_atom": 0, "magnetic_order": "none"}, "notes_on_the_results": {"notes": ["Charges from +3 to −3 were calculated, in a supercell of 48 atoms whose images lie 10.3 Å apart. There, at one mean-value k-point, away from Γ, VASP relaxed 19 defect structures with PBEsol, and then, with r²SCAN, the best at each charge that the defect held. A relaxation stops, often at its first step in the second functional, once it is predicted to gain under 4 meV more in the first or 8 meV in the second, and that gain is counted. One that runs out of steps may have up to 50 meV left. The size correction (after Kumagai and Oba) uses a static permittivity of 41.", "Aligned by the mean electrostatic potential, HSE06's valence-band top lies 0.39 eV below r²SCAN's, and its conduction-band bottom 0.14 eV above r²SCAN's, whose gap is 0.73 eV with the supercell's settings. These values leave out spin–orbit coupling, which hardly changes the ground state's gap. Unless it is said below, a deep level stays put while those edges move, so its depth changes by that edge's shift.", "It isn't clear whether one of its orbitals shifts with a band edge from r²SCAN to HSE06, which leaves its donor level (between 0.58 and 1.26 eV below the conduction-band bottom) unsettled.", "At a charge of 0, with one unpaired electron, its 4 nearest Fe (at first 2.57 Å away) move about 0.05 Å inwards, and its 6 nearest Nb (at first 2.96 Å away) move by under 0.05 Å on average. At a charge of −1, with two unpaired electrons, its 4 nearest Fe (at first 2.57 Å away) move by under 0.05 Å on average, and its 6 nearest Nb (at first 2.96 Å away) move about 0.05 Å inwards. At a charge of −2, with three unpaired electrons, its 4 nearest Fe (at first 2.57 Å away) move about 0.05 Å outwards, and its 6 nearest Nb (at first 2.96 Å away) move about 0.05 Å inwards. At a charge of −3, its 4 nearest Fe (at first 2.57 Å away) move about 0.05 Å outwards, and its 6 nearest Nb (at first 2.96 Å away) move by up to 0.1 Å outwards and 0.2 Å inwards.", "At a charge of −1 the defect can capture a hole from the valence-band top, which frees 0.71 eV. The atoms then move, by 1.9 amu^½ Å in mass-weighted distance, and give 0.15 eV to phonons, so the emission peaks at 0.55 eV. Of that relaxation, 0.03 eV is the correction for the cell's size, mostly for the ions' polarisation beyond it. The motion and its forces are only those within the cell. By the forces that set off that motion, the phonons' mean energy is 16 meV, and so the Huang–Rhys factor is 9.3. That makes the band 0.12 eV wide at half its height in the cold, and 0.21 eV at 300 K. The two states' parabolas cross 0.51 eV up, which is the classical barrier to capture without light. Any error in HSE06's gap passes into these energies. Stiff modes rule the phonons' mean energy, so the Huang–Rhys factor is a lower bound. In our tests in GaN, this method's emission peaks were 0.15 to 0.9 eV too low.", "The spin isn't settled, since with no unpaired electrons the charge of −1 lies only about 0.06 eV higher than with two; and with one unpaired electron the charge of −2 lies only about 0.04 eV higher than with three; and with two unpaired electrons the charge of −3 lies only about 0.04 eV higher than with none.", "A separate search, for the crystal's doping limits, found this defect lower, with a formation energy at the valence-band top of 9.05 eV at a charge of −4. So which charges are stable isn't settled, nor is any level or energy that this undercuts. The charge +1 would be stable if its energy weren't taken to move with the valence-band top from r²SCAN to HSE06. In our runs HSE06 gave about two thirds of such defects a positive charge, so any level near that band may be wrong, and +1 may be stable.", "These numbers aren't settled, and are only for information. The charges that came out stable are 0, −1, −2 and −3. With the Fermi level at the valence-band top, the formation energy came out at 5.71 eV at a charge of +1.", "The depth of the level (−2/−3) is nearly all the valence-band top's move to HSE06's and the size correction, so it may in truth be shallow. The charges −1 and −2 are stable by 0.05 eV at most, which is within this method's error, so they may not all be stable. Each charge's spin was chosen at a k-point that splits degenerate levels, and in PBEsol unless another came close there, so a higher one may be the true one. HSE06 may make the gap of a non-magnetic compound of Fe far too wide, as it does pyrite's by over 1 eV, so levels may lie nearer one edge or both than is given. The edges' error also passes into the formation energies of charged states, and of those with a shallow or localised carrier.", "The remaining notes are on the crystal's structure and ground state.", "Without spin–orbit coupling, a narrow gap in r²SCAN of a compound of Sb, Te, Hg or Tl can be too wide as well as too narrow."], "on_the_method": {"known_error": "This sort of defect wasn't checked systematically, but donors' levels deeper than 0.1 eV were 0.4 eV from measured ones on average, and anion vacancies' 0.6 eV; formation energies were 0.5 eV off for Schottky and Frenkel pairs, nearly all in halides, and a like calculation of neutral oxygen vacancies was 0.8 eV off."}}, "run_times": {"this_property": ["Our DFT code, r²SCAN single point (3 atoms, 6×6×6 k-mesh): 4 s on 4 vCPUs (AMD EPYC).", "Our DFT code, HSE06 single point with band energies (3 atoms, 7×7×7 k-mesh, bands at 4 k-points): 35 s on 16 vCPUs (AMD EPYC).", "Our DFT code, r²SCAN single point with band energies (3 atoms, 7×7×7 k-mesh, bands at 4 k-points): 4 s on 4 vCPUs (AMD EPYC).", "Our DFT code, r²SCAN DFPT Γ-point phonons, permittivity and Born charges with their ground state (3 atoms, 432 k-points, further k-points of its own for the field's response): 15 s on 4 vCPUs (AMD EPYC).", "pydefect, finite-size charge corrections, 25 runs: 1 to 3 s each on 4 vCPUs (AMD EPYC), summing to 51 s.", "Its runs, timed or not, include those on the perfect crystal, and any on an element, but not those behind its hull of competing phases."]}}